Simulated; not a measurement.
{"formula": "LaYPd4Sn2", "space_group": "R-3m", "property": "relaxed structure and formation energy", "method": {"name": "r²SCAN", "program": "dft", "known_error": "On alloys and other crystals with few anions or none in our tests, it missed measured formation enthalpies by 0.05 eV per atom and volumes by 1.5% on average. Its competing phases and elements may have used any of our builds. Put on one zero, their energies agreed within 0.13 meV per atom in nine of ten, but about one magnetic run in fifty ended in another state."}, "notes": ["A learned potential took the relaxation's first steps, and DFT finished it. No distortion of lower symmetry was looked for, except any that an order of spins or orbitals brings, so the crystal may be unstable against one.", "The values with spin–orbit coupling rest on a further run, with no atom moved. All the others leave it out.", "The hull is built from a list of measured and predicted phases of these elements, in the same method. Most of those were relaxed by a learned potential and then loosely by DFT, which in a few left the potential's cell as it was.", "In our tests the cohesive energies of 22 transition metals missed by 0.4 eV per atom on average, and a compound carries its elements' errors in proportion.", "The states at the Fermi level are averaged over about 0.1 eV.", "A label such as Pd1 counts that element's sites, in the structure's order.", "Our list of phases has no other structure of this formula, so none was compared.", "r²SCAN puts grey tin, the reference for Sn, about 0.1 eV per atom too far below white tin, the metal (against the real difference in Mehl et al., arXiv:2010.07168). So a metal's formation energy can be about 0.1 eV too high for each Sn atom, as our fit to measured intermetallics also finds, with a wide scatter. That changes its energy above the hull only where elemental Sn is a competing phase."], "structure": {"cell": {"a": 4.654, "c": 26.85}, "sites": [["La", "3a", 0, 0, 0], ["Y", "3b", 0, 0, 0.5], ["Pd", "6c", 0, 0, 0.1156], ["Pd", "6c", 0, 0, 0.3957], ["Sn", "6c", 0, 0, 0.2444]], "relaxed_in": "r²SCAN", "before_relaxation": {"source": "a guess, made by putting other elements into another crystal's structure, and relaxing or resizing it with learned potentials", "space_group": "R-3m", "cell": {"a": 4.646, "c": 26.773}, "sites": [["La", "3a", 0, 0, 0], ["Y", "3b", 0, 0, 0.5], ["Pd", "6c", 0, 0, 0.1159], ["Pd", "6c", 0, 0, 0.3949], ["Sn", "6c", 0, 0, 0.2445]]}}, "values": {"formation_energy_eV_per_atom": -0.863, "energy_above_hull_meV_per_atom": 43, "cohesive_energy_eV_per_atom": 4.74, "band_gap_eV": 0.0, "states_at_fermi_level_per_eV_per_atom": 0.55, "unenhanced_sommerfeld_coefficient_mJ_per_K2_per_mol_of_atoms": 1.3, "density_g_per_cm3": 8.81, "volume_Å3_per_atom": 20.99, "magnetic_order": "none", "formation_energy_with_spin_orbit_eV_per_atom": -0.859, "band_gap_with_spin_orbit_eV": 0.0, "states_at_fermi_level_with_spin_orbit_per_eV_per_atom": 0.55, "dimensions_of_bonding": 3, "is_polar": false, "nearest_neighbours_Å": {"Pd–Sn": 2.78, "Y–Pd": 2.8, "La–Pd": 3.1}, "neighbours": {"La": "8 Pd (2 at 3.10 and 6 at 3.17 Å) and 6 Sn at 3.59 Å", "Y": "8 Pd (2 at 2.80 and 6 at 3.02 Å) and 6 Sn at 3.40 Å", "Pd1": "4 Sn (3 at 2.78 and 1 at 3.46 Å), 3 Y at 3.02 Å, 3 Pd at 3.04 Å and 1 La at 3.10 Å", "Pd2": "3 Sn at 2.78 Å, 1 Y at 2.80 Å, 3 Pd at 3.04 Å and 3 La at 3.17 Å", "Sn": "7 Pd (6 at 2.78 and 1 at 3.46 Å), 3 Y at 3.40 Å and 3 La at 3.59 Å"}, "lowest_mixture_of_other_formulas": [{"formula": "LaPd2Sn", "space_group": "Pnma", "share_of_atoms": 0.5, "formation_energy_eV_per_atom": -0.9, "structure_is_from": "Alexandria"}, {"formula": "YPd2Sn", "space_group": "P6_3/mmc", "share_of_atoms": 0.5, "formation_energy_eV_per_atom": -0.913, "structure_is_by_analogy": true}], "energy_above_that_mixture_meV_per_atom": 43}, "notes_on_the_results": {"notes": ["The formation energy is relative to double hcp La, hcp Y (ferromagnetic in r²SCAN, unlike the real metal; the moments lower that metal by about 40 meV per Y atom), fcc Pd (ferromagnetic in r²SCAN, unlike the real metal; the moments lower that metal by about 10 meV per Pd atom) and grey Sn.", "The YPd₂Sn in the mixture lies 28 meV per atom below a measured form, which is in space group Fm-3m (COD 1523938).", "The relaxed crystal is itself among the listed phases, one built by analogy with a form of ErYPd₄Sn₂.", "No lower state came from starting with parallel or opposed spins."]}, "run_times": {"relaxation_and_ground_state": ["The learned potential PET-MAD, first guess at the structure, which DFT may not use (8 atoms): 13 s on 4 vCPUs (AMD EPYC).", "r²SCAN single point, 9 runs (8 atoms): from 12 s (242 k-points, light settings) to 28 s (242 k-points, spin-polarised, light settings) on 4 vCPUs (Intel Xeon), summing to 2.9 min.", "r²SCAN single point, 2 runs (16 atoms, 121 k-points, spin-polarised, light settings): 8 to 10 s each on 16 vCPUs.", "r²SCAN relaxation, 2 runs (8 atoms): 8 s (256 k-points, 6 steps) and 26 s (578 k-points, 4 steps) on 16 vCPUs.", "r²SCAN single point with band energies (8 atoms, 338 k-points, bands at 154 k-points): 7 s on 16 vCPUs (AMD EPYC).", "r²SCAN single point with density of states (8 atoms, 196 k-points, 1,568-point k-mesh for the density of states): 13 s on 16 vCPUs (Intel Xeon).", "r²SCAN+SOC single point with density of states (8 atoms, 196 k-points, 1,568-point k-mesh for the density of states): 16 s on 16 vCPUs (AMD EPYC).", "Together these used 36 vCPU-minutes."]}}